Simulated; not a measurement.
{"formula": "HfNbCN", "space_group": "R3m", "property": "Bader charges", "method": {"name": "r²SCAN, with Bader's analysis of the density", "program": "our DFT code", "known_error": "In our tests on over 100 crystals, our DFT code's and VASP's mean charges of an element differed by 0.01 e in the median, and by about 0.3 e at most, in perchlorates, where our DFT code's match a calculation with all the electrons."}, "notes": ["A Bader charge is not an oxidation state: in a salt it's usually smaller, and in an alloy it also counts how the atoms share the space.", "Our own script averages the atoms' charges, and gives any maximum of the density on a bond between two like atoms of a non-metal or metalloid to those atoms.", "Electrons between the atoms, as in an electride, count as an atom's unless the density has a maximum there.", "The values leave out spin–orbit coupling."], "structure": {"cell": {"a": 3.186, "c": 15.716}, "sites": [["Hf", "3a", 0, 0, 0], ["Nb", "3a", 0, 0, 0.4947], ["C", "3a", 0, 0, 0.7489], ["N", "3a", 0, 0, 0.2478]], "relaxed_in": "r²SCAN", "starting_structure": "a calculated one from the Materials Project"}, "values": {"mean_charges_e": {"Hf": 2.09, "Nb": 1.82, "C": -2.06, "N": -1.85}, "mean_basin_volumes_Å3": {"Hf": 10.7, "Nb": 11.3, "C": 12.2, "N": 11.8}}, "ground_state": {"method": "r²SCAN", "program": "our DFT code", "energy_above_hull_meV_per_atom": 51, "magnetic_order": "none"}, "run_times": {"this_property": ["Our DFT code, r²SCAN single point with Bader charges (4 atoms, 5,324 k-points): 23 s on 4 vCPUs (Intel Xeon)."]}}